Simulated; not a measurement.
{"formula": "Sc3AuSi3", "space_group": "C2/m", "property": "plasma frequency and Fermi velocity", "method": {"name": "r²SCAN", "program": "The DFT code and BoltzTraP2 26.3.1", "known_error": "In our tests on 28 metals, its plasma frequencies missed the measured ones by 13% in the median and were mostly too high, most of all in the magnets Fe and FeSn, at 1.7 and 2.6 times the measured."}, "notes": ["BoltzTraP2 interpolated the bands from 1796 irreducible k-points. The sums over the Fermi surface are at 300 K, without spin–orbit coupling. The plasma frequency is Drude's, unscreened. All electrons are taken to have one mean free path λ, which isn't calculated. Correlations that make electrons heavier are left out."], "caution": "The crystal's structure or ground state is in some doubt; see the notes after the results.", "values": {"plasma_frequency_eV": 2.14, "rms_fermi_velocity_1e5_m_per_s": 2.76, "resistivity_times_mean_free_path_1e-16_ohm_m2": 32.4, "lowest_plasma_frequency_eV": 1.87, "highest_plasma_frequency_eV": 2.6, "resistivity_times_mean_free_path_along_best_axis_1e-16_ohm_m2": 21.7, "resistivity_times_mean_free_path_along_worst_axis_1e-16_ohm_m2": 45.0}, "structure": {"cell": {"a": 10.019, "b": 4.086, "c": 13.02, "beta": 109.7}, "sites": [["Sc", "4i", 0.0226, 0, 0.3726], ["Sc", "4i", 0.1054, 0, 0.9261], ["Sc", "4i", 0.2359, 0, 0.2182], ["Au", "4i", 0.2608, 0, 0.6119], ["Si", "4i", 0.3775, 0, 0.4544], ["Si", "4i", 0.3862, 0, 0.9257], ["Si", "4i", 0.4819, 0, 0.7768]], "relaxed_in": "r²SCAN", "starting_structure": "a calculated one from the Alexandria database"}, "ground_state": {"method": "r²SCAN", "program": "dft", "energy_above_hull_meV_per_atom": 28, "magnetic_order": "none"}, "notes_on_the_results": {"notes": ["The plasma frequency is 2.60 eV at 8° from c, 1.88 at 8° from the normal to the bc plane and 1.87 along b, with a root mean square of 2.14. On their own k-mesh, these sums have 0.42 states per eV and atom at the Fermi level.", "The resistivity times λ is 21.7 × 10⁻¹⁶ Ω m² at 2° from c, 41.3 along b and 45.0 at 2° from the normal to the bc plane, with a harmonic mean of 32.4.", "The remaining notes are on the crystal's structure and ground state.", "Another structure of this formula, one built by analogy with a form of Sc₃PtSi₃, in space group Pnma, lies 23 meV per atom below the crystal."]}, "run_times": {"this_property": ["r²SCAN single point with band energies, 8 runs (14 atoms, 200 k-points): from 14 s (bands at 82 k-points) to 35 s (bands at 898 k-points) on 16 vCPUs (AMD EPYC), summing to 3.2 min.", "BoltzTraP2, band interpolation and Boltzmann transport, 4 runs (14 atoms, 7 bands): from 3 s (82 irreducible k-points) to 13 s (1,796 irreducible k-points) on 4 vCPUs (Intel Xeon), summing to 23 s.", "Together these used 52 vCPU-minutes."]}}